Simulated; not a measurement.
{"formula": "Ca2MgSn", "space_group": "P4/mmm", "property": "Mössbauer parameters", "of": {"nucleus": "119Sn"}, "method": {"name": "r²SCAN", "program": "dft", "known_error": "In our tests its isomer shifts missed 27 measured ones by 0.12 mm/s on average, and its splittings were typically a quarter off, and too large for tin(II)."}, "notes": ["The parameters are for atoms at rest. Velocities are for the γ ray of 23.87 keV. The splitting has the sign of eQVzz, for the excited level's tabulated quadrupole moment Q of −132 mb (Stone, IAEA, INDC(NDS)-0833, 2021).", "The isomer shift is against CaSnO₃ or SnO₂, from the density at the nucleus by a straight line that is fitted to the measured shifts of 27 sites. How well it ranks similar crystals hasn't been tested.", "Spin–orbit coupling is left out, which can move the gradients at and beside Sn. In our tests it moved some heavy elements' by next to nothing, and Bi's in Bi₂Se₃ by over half."], "structure": {"cell": {"a": 5.131, "c": 4.309}, "sites": [["Ca", "2e", 0, 0.5, 0.5], ["Mg", "1a", 0, 0, 0], ["Sn", "1c", 0.5, 0.5, 0]], "relaxed_in": "r²SCAN", "starting_structure": "a calculated one from the Alexandria database"}, "values": {"sites": {"Sn": {"isomer_shift_mm_per_s": 1.95, "quadrupole_splitting_mm_per_s": 0.31, "Vzz_1e21_V_per_m2": -3.7, "asymmetry": 0, "Vzz_axis": "along c"}}}, "ground_state": {"method": "r²SCAN", "program": "dft", "energy_above_hull_meV_per_atom": 109, "magnetic_order": "none"}, "notes_on_the_results": {"notes": ["By Löwdin's projections, Sn's valence shell holds 1.51 s and 3.59 p electrons, of which the p orbital along the axis of Vzz holds 1.14 electrons, and the two across it 1.22 each on average. These counts move charge from anions to cations, so they compare only between sites with like neighbours, and to about 0.03 electron. In our tests an imbalance of under 0.2 electron followed the gradient poorly. In a few test crystals an s electron was worth about +3.6 mm/s of shift, and a p electron −0.4."]}, "run_times": {"this_property": ["r²SCAN single point with electric field gradients (4 atoms, 8,704 k-points): 13 s on 16 vCPUs (AMD EPYC).", "r²SCAN single point with electric field gradients (4 atoms, 3,328 k-points): 21 s on 4 vCPUs (AMD EPYC).", "r²SCAN single point (4 atoms, 1,936 k-points): 17 s on 4 vCPUs (AMD EPYC).", "Together these used 6.0 vCPU-minutes."]}}